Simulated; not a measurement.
{"formula": "Sr2CaS3", "space_group": "P-3m1", "property": "electronic permittivity and Born charges", "method": {"name": "HSE06 perturbation theory, with the ions held, on the structure from r²SCAN+rVV10", "program": "dft", "known_error": "In our tests of HSE06 on 19 crystals without moments, the electronic permittivity was typically 2% from the measured one, and at worst 35% too low."}, "notes": ["The indices and the reflectance, at normal incidence, hold well below the gap and above the vibrations, and the polarisability is by Clausius and Mossotti's relation. A single permittivity is a mean over directions, and the single index and the reflectance follow from the mean electronic permittivity. The principal indices are listed lowest first, and the birefringence is their spread.", "Tensors have x along a and y in the plane of a and b, and a Born tensor is that of the atom at its site's listed position, with a row for each direction of the field. An element's sites are numbered in the structure's order.", "The structure's stability wasn't tested in HSE06.", "The remaining notes are on the crystal's structure and ground state.", "The gap in r²SCAN+rVV10 is typically 20 to 30% too narrow, by our tests."], "caution": "Some of these results are doubtful; see the notes after them.", "values": {"electronic_permittivity": 4.31, "refractive_index": 2.08, "principal_refractive_indices": [2.075, 2.075, 2.077], "birefringence": 0.002, "reflectance_below_the_gap": 0.122, "electronic_polarisability_Å3_per_formula_unit": 19.3, "electronic_permittivity_tensor": [[4.3, 0, 0], [0, 4.3, 0], [0, 0, 4.31]], "born_charges_e": [{"site": "Sr", "mean": 2.36, "tensor": [[2.33, 0, 0], [0, 2.33, 0], [0, 0, 2.42]]}, {"site": "Ca", "mean": 2.31, "tensor": [[2.37, 0, 0], [0, 2.37, 0], [0, 0, 2.2]]}, {"site": "S1", "mean": -2.36, "tensor": [[-2.33, 0, 0], [0, -2.33, 0], [0, 0, -2.42]]}, {"site": "S2", "mean": -2.34, "tensor": [[-2.35, 0, 0], [0, -2.35, 0], [0, 0, -2.31]]}]}, "structure": {"cell": {"a": 4.173, "c": 10.232}, "sites": [["Sr", "2d", "1/3", "2/3", 0.3278], ["Ca", "1a", 0, 0, 0], ["S", "1b", 0, 0, 0.5], ["S", "2d", "1/3", "2/3", 0.845]], "relaxed_in": "r²SCAN+rVV10", "starting_structure": "a calculated one from the Open Quantum Materials Database"}, "ground_state": {"method": "r²SCAN+rVV10", "program": "dft", "energy_above_hull_meV_per_atom": 12, "magnetic_order": "none"}, "notes_on_the_results": {"notes": ["Those differ slightly, which adds to the error of any difference between the runs, and can by itself fail a check.", "The field's first k-mesh was too coarse, so HSE06's response is from a finer one."]}, "run_times": {"this_property": ["HSE06 single point (6 atoms, 36 k-points): 8 s on 16 vCPUs (AMD EPYC).", "HSE06 DFPT permittivity and Born charges with their ground state (6 atoms, 36 k-points): 1.9 min on 16 vCPUs (AMD EPYC).", "HSE06 DFPT permittivity and Born charges with their ground state (6 atoms, 72 k-points, further k-points of its own for the field's response): 35 s on 16 vCPUs (AMD EPYC).", "Together these used 42 vCPU-minutes."]}}